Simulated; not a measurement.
{"formula": "KAmBr3", "space_group": "Cmcm", "property": "electric field gradients and quadrupole couplings", "method": {"name": "r²SCAN+rVV10", "program": "dft", "known_error": "In our tests on 74 crystals, none a known magnet or with a U, 83 quadrupole couplings lay typically 10% from the measured ones, but small ones can be far off, and in four salts with nearly degenerate d orbitals Fe's Mössbauer splittings were mostly 1.6 to 3 times too large."}, "notes": ["The gradients are for atoms at rest. Vzz is the tensor's principal value of largest size. A coupling is the size of eQVzz/h, for the isotope's tabulated quadrupole moment Q (Stone, IAEA, INDC(NDS)-0833, 2021). A site's number counts its element's sites in the structure's order.", "Spin–orbit coupling is left out, which can move the gradients at and beside Am. In our tests it moved some heavy elements' by next to nothing, and Bi's in Bi₂Se₃ by over half.", "The gradients are those of the magnetic state, whose order, uneven filling of the orbitals or slight distortion can give a site a gradient or an asymmetry that the structure's symmetry forbids. Where it makes a site's atoms differ, the largest is given. An NQR line leaves out the hyperfine field of that order, which would split it.", "The remaining notes are on the crystal's structure and ground state.", "Nearly all the compounds of Am from which the hull is built are copies of like elements' compounds, so a missing competing phase is likelier than usual.", "In our tests against measurement, r²SCAN bound trivalent americium too weakly, by about 0.8 eV for each Am atom, and tetravalent by 0.4. So it can make americium divalent where it really isn't.", "r²SCAN puts the filled 5f levels of americium too high and the empty ones too low, so the real gap may be much wider than r²SCAN's, as it was by 1.5 to 2 eV in our tests of three dioxides.", "The ground state's two gaps alone don't show whether spin–orbit coupling has inverted the bands.", "With spin–orbit coupling a gap in r²SCAN+rVV10 is usually too narrow, unless the bands are inverted, so it needn't be nearer the real one than the gap without.", "r²SCAN+rVV10 can choose the wrong magnetic order, or give one to a crystal that really has none."], "caution": "Some of these results are doubtful; see the notes after them.", "values": {"sites": {"K": {"Vzz_1e21_V_per_m2": 0.53, "asymmetry": 0.65, "isotope": "39K", "quadrupole_coupling_size_MHz": 0.771, "highest_NQR_line_MHz": 0.412}, "Am": {"Vzz_1e21_V_per_m2": null}, "Br1": {"Vzz_1e21_V_per_m2": -5.6, "asymmetry": 0.96, "Vzz_axis": "along a", "isotope": "79Br", "quadrupole_coupling_size_MHz": 41.8, "highest_NQR_line_MHz": 23.9}, "Br2": {"Vzz_1e21_V_per_m2": -6.33, "asymmetry": 0.2, "Vzz_axis": "at 82° to its shortest bond (to Am)", "isotope": "79Br", "quadrupole_coupling_size_MHz": 47.2, "highest_NQR_line_MHz": 23.8}}}, "structure": {"cell": {"a": 4.336, "b": 14.121, "c": 10.991}, "sites": [["K", "4c", 0, 0.2505, 0.25], ["Am", "4a", 0, 0, 0], ["Br", "4c", 0, 0.9198, 0.25], ["Br", "8f", 0, 0.3595, 0.5624]], "relaxed_in": "r²SCAN+rVV10", "starting_structure": "a guess, made by putting other elements into another crystal's structure, with its cell estimated from like compounds, by learned potentials and a fit to DFT's volumes"}, "ground_state": {"method": "r²SCAN+rVV10", "program": "dft", "energy_above_hull_meV_per_atom": 35, "magnetic_order": "ferromagnetic", "kind_of_order_is_decided_in_this_method": false}, "notes_on_the_results": {"notes": ["In 10²¹ V/m², Vzz comes out as +5.8 (asymmetry 0.81) at Am. That isn't given as a value, since the f shell may be partly filled, and this calculation can't be relied on for which of its orbitals are filled.", "By Löwdin's projections, Br1's p orbital along the axis of Vzz holds 1.86 electrons, and the two across it 1.81 each on average; Br2's p orbital along the axis of Vzz holds 1.87 electrons, and the two across it 1.81 each on average. These counts move charge from anions to cations, so they compare only between sites with like neighbours, and to about 0.03 electron. In our tests an imbalance of under 0.2 electron followed the gradient poorly.", "Where the asymmetry is near 1, Vzz's sign and axis say little.", "The remaining notes are on the crystal's structure and ground state.", "The magnetic order is undecided, since the lowest states are too close to rank with confidence.", "The gap depends on the order: in r²SCAN+rVV10 and on the same k-points, another state, with opposed spins and no net moment, has a gap that is 0.12 eV wider."]}, "run_times": {"this_property": ["r²SCAN+rVV10 single point with electric field gradients (10 atoms, 160 k-points, spin-polarised): 44 s on 16 vCPUs (Intel Xeon).", "r²SCAN+rVV10 single point (10 atoms, 160 k-points, spin-polarised): 54 s on 16 vCPUs (Intel Xeon).", "Together these used 26 vCPU-minutes."]}}